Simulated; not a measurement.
{"formula": "Cu2SnTe3", "space_group": "Imm2", "property": "surface energy and work function", "of": {"face": "(1 0 1)", "terminations": ["2 Cu, with Sn at 0.10 Å beneath it as cut", "2 Te, with Te at 0.20 Å beneath it as cut"]}, "method": {"name": "r²SCAN+rVV10 on a slab", "program": "dft", "known_error": "In our r²SCAN tests, work functions were 0.2 eV too low on average and up to 0.7 (37 faces of 16 crystals), and five elements' mean surface energies within 21% of measurement; compounds' are untested."}, "notes": ["The surface stress is rough: in our test on one face of a metal, it went from 0.8 to 1.9 N/m with the mesh and the thickness.", "The cut breaks 4.2 Cu–Te (2.55 Å) and 2.1 Sn–Te (2.85 Å) bonds per nm², for the two new faces together.", "The slab's two sides differ, so its energy and stress are their means, and any pair of numbers is in the order of the terminations.", "The slab is bare and stoichiometric. A learned potential (PET-OMat) chose its cut and starting positions, from which r²SCAN+rVV10 relaxed it, with its middle held. A reconstruction may have been missed, and no other thickness was tried.", "The values leave out spin–orbit coupling.", "The remaining notes are on the crystal's structure and ground state.", "r²SCAN+rVV10 puts Cu's and Ag's filled d levels too high, so such a compound's gap is typically 0.6 to 1.1 eV too narrow, and can close."], "values": {"mean_surface_energy_J_per_m2": 0.41, "work_function_eV": [4.44, 5.5], "mean_tensile_surface_stress_averaged_over_directions_N_per_m": 0.5, "outer_atoms_move_out_from_slab_middle_A": [{"Cu": -0.7}, {"Te": -0.07}]}, "structure": {"cell": {"a": 4.337, "b": 12.916, "c": 6.045}, "sites": [["Cu", "4d", 0, 0.3297, 0], ["Sn", "2a", 0, 0, 0.0269], ["Te", "2b", 0, 0.5, 0.2202], ["Te", "4d", 0, 0.1801, 0.2776]], "relaxed_in": "r²SCAN+rVV10", "starting_structure": "a calculated one from the Materials Project", "slab": {"atoms": 24, "thickness_A": 14.1, "surface_cell": {"a": 7.45, "b": 7.45, "gamma": 120.1}}}, "ground_state": {"method": "r²SCAN+rVV10", "program": "dft", "energy_above_hull_meV_per_atom": 18, "magnetic_order": "none"}, "run_times": {"this_property": ["The learned potential PET-OMat, first guess at the structure, which DFT may not use (6 atoms): 12 s on 4 vCPUs (AMD EPYC).", "The learned potential PET-OMat, screening and relaxations of candidate slabs, 3 runs (at most 112 atoms): from 34 s (1 face) to 3.9 min (14 faces) on 16 vCPUs (AMD EPYC), summing to 5.7 min.", "r²SCAN+rVV10 relaxation in a fixed cell, 4 runs (cell with vacuum): from 52 s (12 atoms, 54 k-points, 4 steps) to 17 min (36 atoms, 27 k-points, 5 steps) on 16 vCPUs (AMD EPYC), summing to 29 min.", "r²SCAN+rVV10 single point, 8 runs: from 21 s (12 atoms, 117 k-points, cell with vacuum) to 3.7 min (18 atoms, 104 k-points, cell with vacuum) on 16 vCPUs, summing to 13 min.", "Together these used 13 vCPU-hours.", "These runs were for 4 cuts of its faces together."]}}